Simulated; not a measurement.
{"formula": "La3YSe6", "space_group": "R-3", "property": "relaxed structure and formation energy", "method": {"name": "r²SCAN+rVV10", "program": "dft"}, "notes": ["A learned potential took the relaxation's first steps, and DFT finished it. No distortion of lower symmetry was looked for, except any that an order of spins or orbitals brings, so the crystal may be unstable against one.", "The hull is built from a list of measured and predicted phases of these elements, in the same method. Most of those were relaxed by a learned potential and then loosely by DFT, which in a few left the potential's cell as it was.", "In our tests the cohesive energies of 22 transition metals missed by 0.4 eV per atom on average, and a compound carries its elements' errors in proportion.", "A label such as Y1 counts that element's sites, in the structure's order.", "The formation energy is relative to double hcp La, hcp Y (ferromagnetic in r²SCAN+rVV10, unlike the real metal; the moments lower that metal by about 40 meV per Y atom) and trigonal Se.", "The gap in r²SCAN+rVV10 is typically 20 to 30% too narrow, by our tests."], "values": {"formation_energy_eV_per_atom": -2.248, "energy_above_hull_meV_per_atom": 79, "cohesive_energy_eV_per_atom": 5.57, "band_gap_eV": 2.7, "gap_is_direct": true, "least_direct_gap_eV": 2.7, "density_g_per_cm3": 5.03, "volume_Å3_per_atom": 32.36, "magnetic_order": "none", "dimensions_of_bonding": 3, "is_polar": false, "nearest_neighbours_Å": {"Y–Se": 2.81, "La–Se": 2.97}, "neighbours": {"La": "6 Se at 2.97 to 3.07 Å", "Y1": "6 Se at 2.81 Å [YSe₆ octahedron, angles 86 to 94°]", "Y2": "6 Se at 2.85 Å [YSe₆ octahedron, angles 84 to 96°]", "Se1": "1 Y at 2.85 Å and 3 La (1 at 2.97, 1 at 3.02 and 1 at 3.07 Å)", "Se2": "1 Y at 2.81 Å and 3 La (1 at 2.97, 1 at 2.98 and 1 at 3.05 Å)"}, "lowest_mixture_of_other_formulas": [{"formula": "La2Se3", "space_group": "Pnma", "share_of_atoms": 0.5, "formation_energy_eV_per_atom": -2.356, "structure_is_by_analogy": true}, {"formula": "LaYSe3", "space_group": "Pnma", "share_of_atoms": 0.5, "formation_energy_eV_per_atom": -2.286, "structure_is_from": "Alexandria"}], "energy_above_that_mixture_meV_per_atom": 73}, "structure": {"cell": {"a": 12.41, "c": 14.558}, "sites": [["La", "18f", 0.0499, 0.2709, 0.2002], ["Y", "3a", 0, 0, 0], ["Y", "3b", 0, 0, 0.5], ["Se", "18f", 0.022, 0.2067, 0.3984], ["Se", "18f", 0.032, 0.1927, 0.8815]], "relaxed_in": "r²SCAN+rVV10", "before_relaxation": {"source": "a calculated one from the Alexandria database", "space_group": "R-3", "cell": {"a": 12.467, "c": 14.695}, "sites": [["La", "18f", 0.0499, 0.2709, 0.201], ["Y", "3a", 0, 0, 0], ["Y", "3b", 0, 0, 0.5], ["Se", "18f", 0.0227, 0.2084, 0.3993], ["Se", "18f", 0.032, 0.1923, 0.8803]]}}, "notes_on_the_results": {"notes": ["Through its 6 Se, La shares edges with 4 La and 2 Y, and corners with 4 La (La–Se–La 124 to 126°) and 2 Y. Through its 6 Se, each Y shares edges with 6 La, and corners with 6 La.", "The crystal lies 79 meV per atom above another structure of this formula, one built by analogy with a form of La₃LuSe₆, in space group Pnnm. That structure has a formation energy of −2.327 eV per atom and 27.5 Å³ per atom, and is listed with 40 atoms in its primitive cell. On its own mesh of k-points, that structure's gap is 0.8 eV in r²SCAN+rVV10 (a full calculation, which looks between those k-points, may find it up to 1 eV narrower, or closed).", "No moments survive from a start with parallel spins.", "The band gap is direct, at Γ. The conduction bands are as low at a point near k = (0.33, −0.2, 0.08), to within 0.01 eV. Here k is in the reciprocal axes of the conventional cell."], "on_the_method": {"known_error": "On compounds with a large volume per atom in our tests, it missed measured formation enthalpies by 0.06 eV per atom and volumes by 1.7% on average. Its competing phases and elements may have used any of our builds. Put on one zero, their energies agreed within 0.13 meV per atom in nine of ten, but about one magnetic run in fifty ended in another state."}}, "run_times": {"relaxation_and_ground_state": ["The learned potential PET-MAD, first guess at the structure, which DFT may not use (20 atoms): 10 s on 4 vCPUs (Intel Xeon).", "r²SCAN+rVV10 single point, 2 runs (20 atoms): 6 s (54 k-points) and 17 s (3×3×3 k-mesh, spin-polarised) on 16 vCPUs (AMD EPYC).", "r²SCAN+rVV10 relaxation (20 atoms, 3×3×3 k-mesh, 5 steps): 13 s on 16 vCPUs (AMD EPYC).", "r²SCAN+rVV10 single point with band energies, 2 runs (20 atoms, 3×3×3 k-mesh): 14 s (bands at 22 k-points) and 20 s (bands at 39 k-points) on 16 vCPUs (AMD EPYC).", "Together these used 19 vCPU-minutes."]}}